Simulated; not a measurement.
{"formula": "DyPtGe2", "space_group": "Immm", "property": "Bader charges", "method": {"name": "r²SCAN, with Bader's analysis of the density", "program": "our DFT code", "known_error": "In our tests on ten compounds of lanthanides with 4f in the core, our DFT code's charge on the lanthanide was 0.03 to 0.08 e higher than VASP's, and no other element's differed by more."}, "notes": ["Sites are numbered by element in the order of the structure's list, and are given only where an element's atoms differ by 0.05 e or more.", "A Bader charge is not an oxidation state: in a salt it's usually smaller, and in an alloy it also counts how the atoms share the space.", "Our own script averages the atoms' charges, and gives any maximum of the density on a bond between two like atoms of a non-metal or metalloid to those atoms.", "Electrons between the atoms, as in an electride, count as an atom's unless the density has a maximum there.", "The values leave out spin–orbit coupling.", "The remaining notes are on the crystal's structure and ground state.", "Dy is calculated as trivalent, with its 4f electrons held in the core, so their moment and levels are left out. Its PAW file is pslibrary's, regenerated with an added f projector that was set by agreement with VASP.", "The ground state's values with spin–orbit coupling are our DFT code's without it, plus the changes that VASP finds in r²SCAN, since our DFT code can't add it with our PAW files that hold 4f electrons in the core."], "values": {"mean_charges_e": {"Dy": 1.66, "Pt": -1.36, "Ge": -0.15}, "charges_of_unlike_sites_e": {"Dy1": 1.7, "Dy2": 1.61, "Ge1": -0.13, "Ge2": -0.62, "Ge3": 0.08}, "mean_basin_volumes_Å3": {"Dy": 16.7, "Pt": 22.9, "Ge": 18.6}}, "structure": {"cell": {"a": 4.311, "b": 8.686, "c": 16.407}, "sites": [["Dy", "4g", 0, 0.2375, 0], ["Dy", "4i", 0, 0, 0.2008], ["Pt", "8l", 0, 0.2476, 0.352], ["Ge", "4i", 0, 0, 0.4275], ["Ge", "4j", 0.5, 0, 0.0738], ["Ge", "8l", 0, 0.3496, 0.2015]], "relaxed_in": "r²SCAN", "starting_structure": "a measured one from the Crystallography Open Database"}, "ground_state": {"method": "r²SCAN", "program": "our DFT code", "energy_above_hull_meV_per_atom": 0, "magnetic_order_without_4f_moments": "none"}, "run_times": {"this_property": ["Our DFT code, r²SCAN single point with Bader charges (16 atoms, 288 k-points): 23 s on 16 vCPUs (AMD EPYC)."]}}